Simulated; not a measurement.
{"formula": "KBr", "space_group": "Fm-3m", "property": "the optical frequencies, with the atoms that move in each", "method": {"name": "lattice dynamics at Γ, starting from the crystal as relaxed in vdW-DF3-opt2", "program": "VASP 6.6.1", "run_in": "vdW-DF3-opt2", "as_run": ["VASP calculated the vibrations at Γ from displacements in vdW-DF3-opt2, for the relaxed crystal."], "in_general": "The harmonic frequencies at the zone centre of the primitive cell are calculated in the ground state's own method and magnetic order, for a metal or an insulator. They leave out the longitudinal shift, anharmonicity and the rest of the zone, so they can't show that a crystal is stable. Against 15 or more crystals' measurements, r²SCAN's and HSE06's highest frequency was typically 2 or 3% off, more if soft. Our DFT code gives the force constants, or VASP the forces on displaced atoms, from which our own scripts take them. The scripts impose the crystal's symmetry and the acoustic sum rule, and find the modes."}, "notes": ["VASP calculated the vibrations at Γ from displacements in vdW-DF3-opt2, for the relaxed crystal."], "structure": {"cell": {"a": 6.534}, "sites": [["K", "4a", 0, 0, 0], ["Br", "4b", 0.5, 0.5, 0.5]], "relaxed_in": "vdW-DF3-opt2", "starting_structure": "a measured one from the Crystallography Open Database"}, "values": {"lowest_optical_vibration_at_Γ_in_cm⁻¹": 122, "highest_vibration_at_Γ_without_the_longitudinal_shift_in_cm⁻¹": 122}, "notes_on_the_results": {"notes": ["Optical vibrations at Γ in cm⁻¹: 122 (×3). Its kinetic energy is 67% K and 33% Br. In a polar crystal these are the transverse frequencies.", "Each element's frequency in cm⁻¹, if one of its atoms moved in every primitive cell, all in step, with the other atoms held, as a root mean square over sites and directions: K 100 and Br 70. The root mean square of all the frequencies at Γ, with the three acoustic ones as zero, is 86 cm⁻¹."]}, "run_times": {"this_calculation": ["VASP, vdW-DF3-opt2 forces in one displaced cell for Γ phonons, 2 runs (2 atoms, 5×5×5 k-mesh): 19 to 21 s each on 16 vCPUs (AMD EPYC)."]}}